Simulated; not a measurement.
{"series": "A molecule parts over two of the surface's atoms (the proton's relay: none; the surface: Pt(111), with a quarter layer of O in fcc hollows (2×2); the atoms to which its halves are drawn: Pt and O)", "what_changes": "the etchant", "about": "These values are gathered from the members' own records, and the series may have further members that aren't given here. A pair of members is compared in the methods that have both. The methods disagree on it if two put it in opposite orders, each by more than any stated margin, and it's otherwise too close to tell if one is within that margin. Signs are counted likewise. A percentage is null where the mean size is within the margin. Agreement between methods doesn't show that they're right.", "quantities": [{"quantity": "the barrier from the lowest earlier minimum on the surface to the saddle, in eV", "methods_and_checks": ["Plane-wave PAW DFT on slabs in the DFT code, with no zero-point terms. A learned potential proposed the structures, r²SCAN+rVV10 converged them, and any other method is a single point on those. This sort of step hasn't been checked against measurements. Where 17 saddles from the same search were set against experiments, mostly for small molecules on silicon and metals, r²SCAN+rVV10's energy from the gas was off by 0.38 eV on average (70% of their mean size), and too low in 16. In a related check of 14 measured bonds of H, O, Cl and I atoms to metals, r²SCAN+rVV10 overbound by a mean 12% (28% in the four with a halogen), where RPBE erred by 5%. RPBE has no dispersion term, so can put a state that dispersion binds, as it does a large adsorbed molecule, far too high. The methods' agreement is therefore also counted without it."], "members": [{"member": "HBr", "note": "A path with no barrier was found."}, {"member": "HCl", "note": "Its own record lists a doubt.", "r²SCAN+rVV10": 0.08, "rev-vdW-DF2": 0.08, "RPBE": 0.16}, {"member": "HF", "note": "Its own record lists a doubt.", "r²SCAN+rVV10": 0.35, "rev-vdW-DF2": 0.3, "RPBE": 0.38}], "agreement": {"margin": 0.03, "all methods but RPBE": {"on_each_member's_sign": {"agree": 2, "disagree": 0}, "on_each_pair's_order": {"agree": 1, "disagree": 0}}, "all methods": {"on_each_member's_sign": {"agree": 2, "disagree": 0}, "on_each_pair's_order": {"agree": 1, "disagree": 0}}, "rev-vdW-DF2 against r²SCAN+rVV10": {"on_each_member's_sign": {"agree": 2, "disagree": 0}, "on_each_pair's_order": {"agree": 1, "disagree": 0}, "mean_difference": -0.025, "mean_absolute_difference_as_percent_of_the_mean_size": 11.6, "mean_absolute_difference_in_changes_between_members_as_percent_of_their_mean_size": 18.5}, "RPBE against r²SCAN+rVV10": {"on_each_member's_sign": {"agree": 2, "disagree": 0}, "on_each_pair's_order": {"agree": 1, "disagree": 0}, "mean_difference": 0.055, "mean_absolute_difference_as_percent_of_the_mean_size": 25.6, "mean_absolute_difference_in_changes_between_members_as_percent_of_their_mean_size": 18.5}}}, {"quantity": "the largest rise on the whole way from the reactants to the products, any desorption included, in eV", "methods_and_checks": ["Plane-wave PAW DFT on slabs in the DFT code, with no zero-point terms. A learned potential proposed the structures, r²SCAN+rVV10 converged them, and any other method is a single point on those. This sort of step hasn't been checked against measurements. Where 17 saddles from the same search were set against experiments, mostly for small molecules on silicon and metals, r²SCAN+rVV10's energy from the gas was off by 0.38 eV on average (70% of their mean size), and too low in 16. In a related check of 14 measured bonds of H, O, Cl and I atoms to metals, r²SCAN+rVV10 overbound by a mean 12% (28% in the four with a halogen), where RPBE erred by 5%. RPBE has no dispersion term, so can put a state that dispersion binds, as it does a large adsorbed molecule, far too high. The methods' agreement is therefore also counted without it."], "members": [{"member": "HBr", "note": "No saddle was found. Its own record lists a doubt.", "r²SCAN+rVV10": 0.0}, {"member": "HCl", "note": "Its own record lists a doubt.", "r²SCAN+rVV10": 0.08, "rev-vdW-DF2": 0.08, "RPBE": 0.34}, {"member": "HF", "note": "Its own record lists a doubt.", "r²SCAN+rVV10": 0.35, "rev-vdW-DF2": 0.3, "RPBE": 0.42}], "agreement": {"margin": 0.03, "all methods but RPBE": {"on_each_member's_sign": {"agree": 2, "disagree": 0}, "on_each_pair's_order": {"agree": 1, "disagree": 0}}, "all methods": {"on_each_member's_sign": {"agree": 2, "disagree": 0}, "on_each_pair's_order": {"agree": 1, "disagree": 0}}, "rev-vdW-DF2 against r²SCAN+rVV10": {"on_each_member's_sign": {"agree": 2, "disagree": 0}, "on_each_pair's_order": {"agree": 1, "disagree": 0}, "mean_difference": -0.025, "mean_absolute_difference_as_percent_of_the_mean_size": 11.6, "mean_absolute_difference_in_changes_between_members_as_percent_of_their_mean_size": 18.5}, "RPBE against r²SCAN+rVV10": {"on_each_member's_sign": {"agree": 2, "disagree": 0}, "on_each_pair's_order": {"agree": 1, "disagree": 0}, "mean_difference": 0.165, "mean_absolute_difference_as_percent_of_the_mean_size": 76.7, "mean_absolute_difference_in_changes_between_members_as_percent_of_their_mean_size": 70.4}}}, {"quantity": "the saddle's energy from the gas, in eV", "methods_and_checks": ["Plane-wave PAW DFT on slabs in the DFT code, with no zero-point terms. A learned potential proposed the structures, r²SCAN+rVV10 converged them, and any other method is a single point on those. This sort of step hasn't been checked against measurements. Where 17 saddles from the same search were set against experiments, mostly for small molecules on silicon and metals, r²SCAN+rVV10's energy from the gas was off by 0.38 eV on average (70% of their mean size), and too low in 16. In a related check of 14 measured bonds of H, O, Cl and I atoms to metals, r²SCAN+rVV10 overbound by a mean 12% (28% in the four with a halogen), where RPBE erred by 5%. RPBE has no dispersion term, so can put a state that dispersion binds, as it does a large adsorbed molecule, far too high. The methods' agreement is therefore also counted without it."], "members": [{"member": "HBr", "note": "A path with no barrier was found."}, {"member": "HCl", "note": "Its own record lists a doubt.", "r²SCAN+rVV10": -0.38, "rev-vdW-DF2": -0.27, "RPBE": 0.34}, {"member": "HF", "note": "Its own record lists a doubt.", "r²SCAN+rVV10": 0.03, "rev-vdW-DF2": 0.09, "RPBE": 0.42}], "agreement": {"margin": 0.03, "all methods but RPBE": {"on_each_member's_sign": {"agree": 1, "disagree": 0, "too_close_to_tell": 1}, "on_each_pair's_order": {"agree": 1, "disagree": 0}}, "all methods": {"on_each_member's_sign": {"agree": 0, "disagree": 1, "too_close_to_tell": 1}, "on_each_pair's_order": {"agree": 1, "disagree": 0}}, "rev-vdW-DF2 against r²SCAN+rVV10": {"on_each_member's_sign": {"agree": 1, "disagree": 0, "too_close_to_tell": 1}, "on_each_pair's_order": {"agree": 1, "disagree": 0}, "mean_difference": 0.085, "mean_absolute_difference_as_percent_of_the_mean_size": 41.5, "mean_absolute_difference_in_changes_between_members_as_percent_of_their_mean_size": 12.2}, "RPBE against r²SCAN+rVV10": {"on_each_member's_sign": {"agree": 0, "disagree": 1, "too_close_to_tell": 1}, "on_each_pair's_order": {"agree": 1, "disagree": 0}, "mean_difference": 0.555, "mean_absolute_difference_as_percent_of_the_mean_size": 270.7, "mean_absolute_difference_in_changes_between_members_as_percent_of_their_mean_size": 80.5}}}, {"quantity": "the adsorption energy, in eV", "methods_and_checks": ["Plane-wave PAW DFT on slabs in the DFT code, with no zero-point terms. A learned potential proposed the structures, r²SCAN+rVV10 converged them, and any other method is a single point on those. This sort of step hasn't been checked against measurements. Where 17 saddles from the same search were set against experiments, mostly for small molecules on silicon and metals, r²SCAN+rVV10's energy from the gas was off by 0.38 eV on average (70% of their mean size), and too low in 16. In a related check of 14 measured bonds of H, O, Cl and I atoms to metals, r²SCAN+rVV10 overbound by a mean 12% (28% in the four with a halogen), where RPBE erred by 5%. RPBE has no dispersion term, so can put a state that dispersion binds, as it does a large adsorbed molecule, far too high. The methods' agreement is therefore also counted without it."], "members": [{"member": "HBr", "note": "Its own record lists a doubt.", "r²SCAN+rVV10": -0.59, "rev-vdW-DF2": -0.46, "RPBE": 0.15}, {"member": "HCl", "note": "Its own record lists a doubt.", "r²SCAN+rVV10": -0.46, "rev-vdW-DF2": -0.35, "RPBE": 0.18}, {"member": "HF", "note": "Its own record lists a doubt.", "r²SCAN+rVV10": -0.32, "rev-vdW-DF2": -0.22, "RPBE": 0.05}], "agreement": {"margin": 0.03, "all methods but RPBE": {"on_each_member's_sign": {"agree": 3, "disagree": 0}, "on_each_pair's_order": {"agree": 3, "disagree": 0}}, "all methods": {"on_each_member's_sign": {"agree": 0, "disagree": 3}, "on_each_pair's_order": {"agree": 0, "disagree": 2, "too_close_to_tell": 1}}, "rev-vdW-DF2 against r²SCAN+rVV10": {"on_each_member's_sign": {"agree": 3, "disagree": 0}, "on_each_pair's_order": {"agree": 3, "disagree": 0}, "mean_difference": 0.113, "mean_absolute_difference_as_percent_of_the_mean_size": 24.8, "mean_absolute_difference_in_changes_between_members_as_percent_of_their_mean_size": 11.1}, "RPBE against r²SCAN+rVV10": {"on_each_member's_sign": {"agree": 0, "disagree": 3}, "on_each_pair's_order": {"agree": 0, "disagree": 2, "too_close_to_tell": 1}, "mean_difference": 0.583, "mean_absolute_difference_as_percent_of_the_mean_size": 127.7, "mean_absolute_difference_in_changes_between_members_as_percent_of_their_mean_size": 137.0}}}, {"quantity": "the reaction energy, in eV", "methods_and_checks": ["Plane-wave PAW DFT on slabs in the DFT code, with no zero-point terms. A learned potential proposed the structures, r²SCAN+rVV10 converged them, and any other method is a single point on those. This sort of step hasn't been checked against measurements. Where 17 saddles from the same search were set against experiments, mostly for small molecules on silicon and metals, r²SCAN+rVV10's energy from the gas was off by 0.38 eV on average (70% of their mean size), and too low in 16. In a related check of 14 measured bonds of H, O, Cl and I atoms to metals, r²SCAN+rVV10 overbound by a mean 12% (28% in the four with a halogen), where RPBE erred by 5%. RPBE has no dispersion term, so can put a state that dispersion binds, as it does a large adsorbed molecule, far too high. The methods' agreement is therefore also counted without it."], "members": [{"member": "HBr", "note": "Its own record lists a doubt. Its path ends as Br (on 1 Pt) + H (on 1 O).", "r²SCAN+rVV10": -1.31, "rev-vdW-DF2": -1.15, "RPBE": -0.55}, {"member": "HCl", "note": "Its own record lists a doubt. Its path ends as Cl (on 1 Pt) + H (on 1 O).", "r²SCAN+rVV10": -1.01, "rev-vdW-DF2": -0.87, "RPBE": -0.32}, {"member": "HF", "note": "Its own record lists a doubt. Its path ends as F (on 1 Pt) + H (on 1 O).", "r²SCAN+rVV10": -0.16, "rev-vdW-DF2": -0.06, "RPBE": 0.31}], "agreement": {"margin": 0.03, "all methods but RPBE": {"on_each_member's_sign": {"agree": 3, "disagree": 0}, "on_each_pair's_order": {"agree": 3, "disagree": 0}}, "all methods": {"on_each_member's_sign": {"agree": 2, "disagree": 1}, "on_each_pair's_order": {"agree": 3, "disagree": 0}}, "rev-vdW-DF2 against r²SCAN+rVV10": {"on_each_member's_sign": {"agree": 3, "disagree": 0}, "on_each_pair's_order": {"agree": 3, "disagree": 0}, "mean_difference": 0.133, "mean_absolute_difference_as_percent_of_the_mean_size": 16.1, "mean_absolute_difference_in_changes_between_members_as_percent_of_their_mean_size": 5.2}, "RPBE against r²SCAN+rVV10": {"on_each_member's_sign": {"agree": 2, "disagree": 1}, "on_each_pair's_order": {"agree": 3, "disagree": 0}, "mean_difference": 0.64, "mean_absolute_difference_as_percent_of_the_mean_size": 77.4, "mean_absolute_difference_in_changes_between_members_as_percent_of_their_mean_size": 25.2}}}]}